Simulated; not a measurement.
{"formula": "CrRuRhGa", "space_group": "F-43m", "property": "altermagnetism and spin splitting", "method": {"name": "r²SCAN", "program": "dft", "known_error": "Its classing of a given order agreed with a second analysis for all 137 antiferromagnets in our tests, so it is as sure as the calculated order and structure."}, "notes": ["The remaining notes are on the crystal's structure and ground state.", "r²SCAN can give a metal moments that are too large, or that the real one lacks, and can choose the wrong order."], "values": {"is_altermagnet": false, "largest_spin_moment_within_a_sphere_μB": 2.43}, "structure": {"cell": {"a": 5.98}, "sites": [["Cr", "4a", 0, 0, 0], ["Ru", "4c", 0.25, 0.25, 0.25], ["Rh", "4d", 0.75, 0.75, 0.75], ["Ga", "4b", 0.5, 0.5, 0.5]], "relaxed_in": "r²SCAN", "starting_structure": "a calculated one from the Alexandria database"}, "ground_state": {"method": "r²SCAN", "program": "dft", "energy_above_hull_meV_per_atom": 0, "magnetic_order": "antiferromagnetic"}, "notes_on_the_results": {"notes": ["In the calculated order, spins are opposed in 2/3 of the Cr–Cr pairs at 4.23 Å and in 1/3 at 5.98 Å. The real crystal's pattern can be another.", "It isn't an altermagnet, since a translation takes one spin's atoms to the other's, which makes the two spins' bands the same at every k-point. None of the orders that were searched is one."]}}